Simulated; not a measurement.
{"formula": "FePO4", "space_group": "Cmcm", "property": "band gap", "method": {"name": "HSE06, without phonons or spin–orbit coupling", "program": "dft", "known_error": "In our tests on 44 magnetic insulators of 3d metals, HSE06 missed the measured gap, mostly an edge of absorption, by 0.7 eV on average, and was usually too wide."}, "notes": ["Excitations within a partly filled d shell can absorb light far below this gap.", "Coordinates of k are in the reciprocal axes of the conventional cell.", "The remaining notes are on the crystal's structure and ground state.", "r²SCAN+U can choose the wrong magnetic order, or give one to a crystal that really has none."], "caution": "The crystal's structure or ground state is in some doubt; see the notes after the results.", "structure": {"cell": {"a": 5.233, "b": 7.805, "c": 6.363}, "sites": [["Fe", "4a", 0, 0, 0], ["P", "4c", 0, 0.3491, 0.25], ["O", "8f", 0, 0.2423, 0.0511], ["O", "8g", 0.2432, 0.4659, 0.25]], "relaxed_in": "r²SCAN+U (U = 2.5 eV on Fe)", "starting_structure": "a calculated one from the Materials Project"}, "values": {"band_gap_eV": 3.39, "gap_type": "direct", "valence_top_at": "zone-boundary point k = (0, 1, 0)", "conduction_bottom_at": "zone-boundary point k = (0, 1, 0)", "least_direct_gap_eV": 3.39, "sizes_of_the_largest_moments_within_atomic_spheres_μB": {"Fe": 4.03}}, "measured": ["Measured on FePO4 (Pnma): ordered moment 4.15 μB (for Fe, at 2 K, by neutron diffraction, on a powder)."], "ground_state": {"method": "r²SCAN+U", "program": "dft", "energy_above_hull_meV_per_atom": 0, "band_gap_eV": 2.32, "magnetic_order": "antiferromagnetic"}, "notes_on_the_results": {"notes": ["The remaining notes are on the crystal's structure and ground state.", "In rougher runs, whose k-points may differ, another magnetic order has nearly the lowest one's energy, and a gap in r²SCAN+U that is about 0.3 eV narrower."]}, "run_times": {"this_property": ["HSE06 single point (12 atoms, 64 k-points, spin-polarised): 72 s on 16 vCPUs (AMD EPYC)."]}}